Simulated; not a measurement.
{"formula": "HfNbCAs", "space_group": "P6_3mc", "property": "plasma frequency and Fermi velocity", "method": {"name": "r²SCAN", "program": "The DFT code and BoltzTraP2 26.3.1", "known_error": "In our tests on 28 metals, its plasma frequencies missed the measured ones by 13% in the median and were mostly too high, most of all in the magnets Fe and FeSn, at 1.7 and 2.6 times the measured."}, "notes": ["BoltzTraP2 interpolated the bands from 16720 irreducible k-points. The sums over the Fermi surface are at 300 K, without spin–orbit coupling. The plasma frequency is Drude's, unscreened. All electrons are taken to have one mean free path λ, which isn't calculated. Correlations that make electrons heavier are left out."], "caution": "Some of these results are doubtful; see the notes after them.", "values": {"plasma_frequency_eV": 2.67, "rms_fermi_velocity_1e5_m_per_s": 5.04, "resistivity_times_mean_free_path_1e-16_ohm_m2": 38.8, "lowest_plasma_frequency_eV": 2.44, "highest_plasma_frequency_eV": 2.78, "resistivity_times_mean_free_path_along_best_axis_1e-16_ohm_m2": 34.8, "resistivity_times_mean_free_path_along_worst_axis_1e-16_ohm_m2": 50.2}, "structure": {"cell": {"a": 3.372, "c": 12.177}, "sites": [["Hf", "2b", "1/3", "2/3", 0], ["Nb", "2b", "1/3", "2/3", 0.3054], ["C", "2a", 0, 0, 0.4019], ["As", "2b", "1/3", "2/3", 0.6586]], "relaxed_in": "r²SCAN", "starting_structure": "a calculated one from the Open Quantum Materials Database"}, "ground_state": {"method": "r²SCAN", "program": "dft", "energy_above_hull_meV_per_atom": 0, "magnetic_order": "none"}, "notes_on_the_results": {"notes": ["The plasma frequency is 2.78 eV in the ab plane and 2.44 along c, with a root mean square of 2.67. On their own k-mesh, these sums have 0.16 states per eV and atom at the Fermi level.", "The resistivity times λ is 34.8 × 10⁻¹⁶ Ω m² in the ab plane and 50.2 along c, with a harmonic mean of 38.8.", "These figures aren't quite converged: between the two densest k-meshes that were used, the lowest, the middle and the highest plasma frequency differ by 0.12, 0.01 and 0.01 eV, and their root mean square by 1%."]}, "run_times": {"this_property": ["r²SCAN single point with band energies, 2 runs (8 atoms, 576 k-points): 23 s (bands at 72 k-points) and 37 s (bands at 160 k-points) on 4 vCPUs (AMD EPYC).", "r²SCAN single point with band energies, 21 runs (8 atoms, 576 k-points): from 15 s (bands at 320 k-points) to 50 s (bands at 2,132 k-points) on 16 vCPUs (AMD EPYC), summing to 11 min.", "BoltzTraP2, band interpolation and Boltzmann transport, 5 runs (8 atoms): from 6 s (8 bands, 72 irreducible k-points) to 45 s (9 bands, 2,168 irreducible k-points) on 4 vCPUs (AMD EPYC), summing to 83 s.", "BoltzTraP2, band interpolation and Boltzmann transport, 2 runs (8 atoms, 9 bands): 4.5 min (6,396 irreducible k-points) and 31 min (16,720 irreducible k-points) on 32 vCPUs (AMD EPYC).", "Together these used 22 vCPU-hours."]}}